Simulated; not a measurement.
{"material": "amorphous SiO₂/largely crystalline HfO₂ with an oxide layer of 75% Sr and 25% Sc", "family": "dipole layers between amorphous silica and largely crystalline hafnia", "design": {"dopant": "Sc", "codopant": "Sr", "share": 75}, "added_cations_1e14_per_cm2": {"Sc": 1.81, "Sr": 5.44}, "method": "Learned potentials made this structure. NEP89 quenched the two films, and PET-MAD relaxed them, and then, with every mass set to 25 u, melted the middle of the stack at 5000 K, held it at 3200 K for 4.5 ps, cooled it to 1400 K in 9 ps and then to 100 K, and relaxed it. r²SCAN at 500 eV (PAW, Γ point, dipole correction) then relaxed it for up to 12 steps, towards 0.12 eV/Å. Atoms tagged 0 stayed where the potentials put them, and those tagged 2 moved as one body. The undoped stacks' and crystalline oxides' values were calculated beforehand in the DFT code, with the same PAW files. A threshold shift is the vacuum step of a blank, which is the same stack with a layer of HfO₂, less this stack's.", "check_against_measurements": "This method missed its check: for six elements, differences between mean shifts were 0.32 V off, where 0.25 was allowed and predicting no change gives 0.44. That supports a large change's direction, and not its size. The other quantities are unchecked. Measured with Sc alone, in other stacks: −0.05 V for a whole film of its oxide, with fixed charge taken out (Adachi et al., ECS Transactions 11(4), 157, 2007). Measured with Sr alone, in other stacks: the most negative of five caps of unknown dose (Kirsch et al., Applied Physics Letters, 2008), whose shifts were 0.25 to 0.6 V in size (Sivasubramani et al., VLSI Symposium 2007).", "limits": "There is no silicon channel, gate metal or fixed charge, and the layer was put at the interface by hand. The potentials have no explicit long-range electrostatics. PET-MAD's energies favour large dipoles more than r²SCAN's do, so it probably exaggerates differences between layers. The slab's free faces can set its gap. The melt's height is fixed by an assumed volume for each oxide, which the added thickness mostly repeats.", "note": "This is one small glass. Its step scatters from glass to glass by 0.6 to 1.2 V, depending on the layer, so only the mean of many is a prediction. A state's shares are as the DFT code divides it among the atoms, and another division would give other shares.", "zero_of_the_shifts": "The blank only adds HfO₂ to HfO₂, which should shift nothing, yet its vacuum step lies 0.26 ± 0.05 V from that of the stack with no layer, for an unknown cause. So the zero of these shifts is unsure by about that much, and those from the blank were mostly more negative than the measured ones.", "threshold_shift_of_all_cells_V": {"mean": -0.955, "standard_error": 0.077, "cells": 127, "mean_from_the_stack_with_no_layer": -0.691}, "r2SCAN": {"vacuum_step_hafnia_less_silica_eV": -0.03, "slab_gap_eV": 3.7, "highest_filled_state_shares": {"O": 0.95, "Si": 0.0, "Hf": 0.04, "Sr": 0.01, "Sc": 0.0}, "lowest_empty_state_shares": {"O": 0.6, "Si": 0.28, "Hf": 0.0, "Sr": 0.03, "Sc": 0.09}, "threshold_shift_V": -0.854, "largest_force_left_eV_per_angstrom": 1.105, "dopants": {"Sc": {"effective_coordination_number": 4.31, "oxygen_bond_angstrom": 2.068, "share_of_its_oxygens_on_Si": 0.67, "share_of_its_oxygens_on_Hf": 0.33}, "Sr": {"effective_coordination_number": 4.88, "oxygen_bond_angstrom": 2.524, "share_of_its_oxygens_on_Si": 0.57, "share_of_its_oxygens_on_Hf": 0.57}}, "Si_O_Si_bridges": 40, "oxygens_on_one_Si": 15, "O_O_bonds": 0}, "structure_from_the_learned_potentials": {"cell_angstrom": [10.5, 10.5, 29.0], "elements": "O Si O O O O Si O O O Si O O Si O O Si Si Si O O Si O O O Si Si O Si O O O Si O O Si Si O O Si O Si O Si O O O O Si Si O O Si O O Si O O Si O O O O O O O Si O O O Si O O O Hf O O O O O Hf O O Hf O O Hf O O O Hf O O O Hf O O O Hf O Hf O O O O O O O O O O O Hf O O Hf Hf Hf O O Hf O O Hf Hf Hf Hf Hf Hf Hf O O O Hf Hf Hf O O O O O O Hf O O Sr O O Sr Sc Sr O Sr O Sr O O O O Sc Sr", "tags": "01001000101100110111010010110011010010011000100000010010000101110110111111221222111211221221211221211122211212222211212222212122211111112111121211111111111111111", "positions_angstrom": [[7.891, 5.193, 6.366], [9.83, 3.46, 12.678], [6.822, 0.282, 8.095], [1.609, 0.13, 8.046], [1.821, 1.321, 10.282], [0.536, 1.276, 5.924], [8.693, 3.921, 7.03], [8.406, 7.182, 8.067], [4.999, 10.278, 9.971], [0.491, 7.145, 7.959], [9.331, 1.442, 10.363], [7.778, 1.803, 9.929], [2.058, 3.404, 5.416], [9.74, 7.282, 9.005], [9.82, 6.141, 10.139], [6.965, 8.735, 9.963], [4.563, 2.6, 8.304], [10.029, 6.269, 11.745], [1.959, 4.781, 12.734], [7.187, 6.301, 10.872], [5.439, 8.671, 7.799], [10.068, 9.157, 11.356], [3.94, 5.146, 5.277], [1.858, 6.798, 5.686], [4.743, 7.321, 10.059], [4.308, 0.776, 5.976], [6.259, 7.553, 10.885], [9.143, 0.035, 11.168], [6.03, 9.64, 8.949], [7.02, 7.79, 5.893], [3.701, 8.593, 13.444], [6.43, 1.306, 14.305], [7.302, 1.797, 8.361], [10.09, 8.681, 9.767], [4.41, 7.724, 5.531], [0.564, 7.515, 6.363], [5.082, 7.95, 13.817], [9.622, 7.086, 5.735], [4.414, 2.258, 5.227], [4.452, 3.302, 11.291], [0.972, 9.499, 11.99], [1.221, 1.483, 8.848], [6.127, 2.892, 8.402], [3.434, 6.524, 6.013], [5.86, 4.008, 11.063], [3.928, 3.719, 7.35], [5.436, 10.142, 5.618], [4.317, 1.161, 7.567], [8.194, 6.815, 6.486], [3.628, 3.622, 5.761], [8.135, 2.38, 7.077], [9.256, 5.007, 12.455], [0.884, 2.815, 6.345], [3.536, 6.479, 7.623], [10.073, 1.361, 8.955], [1.424, 10.497, 6.424], [8.848, 4.271, 8.59], [2.868, 0.084, 5.688], [5.616, 8.594, 6.182], [0.9, 3.58, 13.051], [0.703, 9.109, 6.105], [6.009, 8.134, 12.382], [3.226, 4.253, 11.847], [5.214, 3.606, 14.75], [10.112, 3.799, 6.256], [4.016, 2.705, 9.818], [4.822, 6.67, 8.583], [1.507, 2.741, 7.861], [5.998, 5.696, 8.36], [6.042, 8.713, 14.916], [5.031, 2.091, 14.124], [8.676, 6.822, 14.703], [2.18, 3.302, 16.615], [4.558, 7.813, 18.501], [10.075, 0.757, 22.244], [8.328, 10.14, 21.957], [0.484, 3.494, 18.715], [6.576, 9.818, 23.769], [8.326, 7.417, 21.765], [8.323, 2.167, 21.757], [8.043, 8.558, 14.803], [0.061, 1.266, 15.282], [3.699, 1.446, 14.783], [4.825, 8.671, 23.346], [9.832, 6.183, 20.113], [9.969, 1.007, 20.048], [1.324, 8.673, 23.349], [1.324, 4.894, 21.959], [1.019, 6.052, 17.924], [4.824, 10.141, 21.954], [8.324, 3.418, 23.343], [8.831, 2.804, 13.74], [8.325, 4.892, 21.957], [8.643, 9.778, 16.245], [9.351, 10.155, 18.116], [3.076, 2.126, 23.713], [3.079, 7.377, 23.722], [3.022, 9.85, 16.446], [6.575, 6.006, 22.248], [1.214, 1.011, 17.826], [4.0, 5.074, 15.298], [2.873, 3.18, 19.55], [4.822, 4.893, 21.958], [6.572, 7.378, 23.717], [6.574, 2.126, 23.711], [3.119, 5.869, 19.943], [9.518, 4.195, 16.441], [4.821, 7.418, 21.762], [3.051, 0.75, 20.125], [4.822, 2.167, 21.757], [10.071, 2.124, 23.716], [1.324, 10.142, 21.956], [3.074, 0.757, 22.242], [1.321, 7.42, 21.767], [3.94, 5.428, 17.233], [8.3, 2.25, 19.615], [8.326, 8.67, 23.348], [0.163, 2.626, 16.736], [3.073, 9.819, 23.769], [1.321, 2.169, 21.759], [4.823, 3.418, 23.343], [10.076, 9.817, 23.773], [10.072, 7.375, 23.725], [1.397, 1.825, 19.69], [10.074, 6.008, 22.251], [9.623, 5.267, 18.26], [1.323, 3.42, 23.345], [6.576, 0.755, 22.241], [3.073, 6.008, 22.25], [4.752, 2.285, 19.612], [8.275, 4.056, 19.146], [4.668, 1.343, 17.803], [6.566, 1.351, 20.026], [8.416, 7.625, 19.656], [4.996, 6.084, 19.222], [2.327, 4.677, 18.299], [6.574, 4.566, 23.771], [6.708, 6.459, 20.149], [10.226, 8.715, 19.065], [8.337, 6.722, 17.891], [2.462, 5.306, 14.168], [10.074, 4.565, 23.773], [3.058, 1.216, 16.733], [3.073, 4.566, 23.773], [5.138, 6.406, 14.382], [7.745, 4.77, 14.839], [1.122, 6.007, 12.027], [8.925, 1.668, 17.698], [6.608, 0.271, 12.002], [8.625, 1.042, 14.798], [5.55, 9.514, 17.392], [9.768, 2.662, 11.284], [2.05, 8.068, 19.283], [8.498, 10.033, 13.57], [1.974, 9.971, 14.189], [7.712, 9.456, 18.876], [9.512, 7.784, 12.13], [4.72, 2.124, 12.457], [5.352, 4.024, 19.079], [7.194, 4.707, 9.727], [2.705, 9.661, 10.341]]}, "structure_after_r2SCAN": {"cell_angstrom": [10.5, 10.5, 29.0], "elements": "O Si O O O O Si O O O Si O O Si O O Si Si Si O O Si O O O Si Si O Si O O O Si O O Si Si O O Si O Si O Si O O O O Si Si O O Si O O Si O O Si O O O O O O O Si O O O Si O O O Hf O O O O O Hf O O Hf O O Hf O O O Hf O O O Hf O O O Hf O Hf O O O O O O O O O O O Hf O O Hf Hf Hf O O Hf O O Hf Hf Hf Hf Hf Hf Hf O O O Hf Hf Hf O O O O O O Hf O O Sr O O Sr Sc Sr O Sr O Sr O O O O Sc Sr", "tags": "01001000101100110111010010110011010010011000100000010010000101110110111111221222111211221221211221211122211212222211212222212122211111112111121211111111111111111", "positions_angstrom": [[7.891, 5.193, 6.366], [9.826, 3.517, 12.64], [6.822, 0.282, 8.095], [1.609, 0.13, 8.046], [1.808, 1.397, 10.293], [0.536, 1.276, 5.924], [8.693, 3.921, 7.03], [8.406, 7.182, 8.067], [5.062, 10.338, 9.985], [0.491, 7.145, 7.959], [9.324, 1.44, 10.368], [7.788, 1.81, 9.923], [2.058, 3.404, 5.416], [9.74, 7.282, 9.005], [9.544, 6.133, 10.098], [6.928, 8.671, 9.934], [4.563, 2.6, 8.304], [10.0, 6.314, 11.65], [1.943, 4.926, 12.534], [6.996, 6.351, 11.164], [5.439, 8.671, 7.799], [10.048, 9.177, 11.339], [3.94, 5.146, 5.277], [1.858, 6.798, 5.686], [4.646, 7.378, 10.082], [4.308, 0.776, 5.976], [6.129, 7.644, 10.959], [9.104, 0.04, 11.193], [6.03, 9.64, 8.949], [7.02, 7.79, 5.893], [3.58, 8.978, 13.536], [6.206, 1.527, 14.464], [7.302, 1.797, 8.361], [10.084, 8.674, 9.766], [4.41, 7.724, 5.531], [0.564, 7.515, 6.363], [4.945, 8.245, 13.859], [9.622, 7.086, 5.735], [4.414, 2.258, 5.227], [4.474, 3.369, 11.238], [0.9, 9.573, 12.038], [1.221, 1.483, 8.848], [6.127, 2.892, 8.402], [3.434, 6.524, 6.013], [5.924, 4.009, 11.028], [3.928, 3.719, 7.35], [5.436, 10.142, 5.618], [4.317, 1.161, 7.567], [8.194, 6.815, 6.486], [3.628, 3.622, 5.761], [8.135, 2.38, 7.077], [9.258, 5.066, 12.38], [0.884, 2.815, 6.345], [3.536, 6.479, 7.623], [10.072, 1.335, 8.965], [1.424, 10.497, 6.424], [8.848, 4.271, 8.59], [2.868, 0.084, 5.688], [5.616, 8.594, 6.182], [0.898, 3.748, 12.98], [0.703, 9.109, 6.105], [5.768, 8.392, 12.35], [3.268, 4.347, 11.783], [4.928, 3.869, 14.522], [10.112, 3.799, 6.256], [4.003, 2.75, 9.802], [4.79, 6.734, 8.611], [1.507, 2.741, 7.861], [6.01, 5.793, 8.457], [5.927, 8.973, 14.96], [4.839, 2.289, 14.066], [8.368, 7.178, 14.42], [1.936, 4.085, 16.202], [4.258, 8.664, 18.032], [9.638, 1.736, 21.758], [7.89, 11.12, 21.471], [0.104, 4.457, 18.164], [6.138, 10.798, 23.283], [7.889, 8.396, 21.279], [7.886, 3.146, 21.272], [7.933, 8.746, 15.241], [0.112, 1.904, 15.023], [3.417, 1.696, 14.584], [4.387, 9.65, 22.86], [9.338, 7.021, 19.51], [9.536, 2.059, 19.604], [0.887, 9.652, 22.864], [0.886, 5.873, 21.474], [0.567, 7.023, 17.314], [4.387, 11.12, 21.468], [7.887, 4.397, 22.858], [8.674, 2.978, 13.614], [7.888, 5.871, 21.471], [9.303, 10.234, 16.097], [9.256, 11.058, 17.945], [2.639, 3.105, 23.227], [2.642, 8.356, 23.236], [2.408, 10.468, 16.544], [6.138, 6.985, 21.762], [0.709, 1.86, 17.558], [3.678, 5.313, 15.152], [2.486, 4.213, 19.163], [4.385, 5.872, 21.472], [6.134, 8.357, 23.231], [6.136, 3.105, 23.225], [2.661, 6.861, 19.458], [9.178, 4.978, 15.884], [4.384, 8.397, 21.276], [2.604, 1.739, 19.644], [4.385, 3.146, 21.271], [9.634, 3.104, 23.23], [0.887, 11.121, 21.471], [2.637, 1.736, 21.756], [0.884, 8.399, 21.281], [3.541, 6.225, 16.897], [7.824, 3.151, 19.053], [7.889, 9.649, 22.862], [-0.203, 3.442, 16.272], [2.636, 10.798, 23.284], [0.884, 3.148, 21.274], [4.386, 4.397, 22.857], [9.639, 10.796, 23.287], [9.635, 8.354, 23.24], [0.997, 2.894, 19.276], [9.637, 6.987, 21.765], [9.19, 6.186, 17.607], [0.886, 4.399, 22.86], [6.139, 1.734, 21.756], [2.636, 6.987, 21.764], [4.316, 3.204, 19.129], [7.896, 4.927, 18.492], [4.137, 2.207, 17.359], [6.115, 2.229, 19.514], [8.013, 8.53, 19.193], [4.586, 6.947, 18.775], [1.864, 5.694, 17.898], [6.136, 5.545, 23.285], [6.327, 7.364, 19.642], [9.877, 9.613, 19.042], [8.006, 7.805, 17.192], [2.305, 5.756, 13.876], [9.637, 5.544, 23.287], [2.505, 1.875, 16.383], [2.635, 5.545, 23.287], [4.931, 6.664, 14.29], [7.302, 5.172, 14.026], [1.105, 6.015, 11.625], [8.526, 2.45, 17.114], [6.62, 0.361, 12.132], [8.572, 1.301, 14.822], [5.2, 10.452, 17.029], [9.804, 2.645, 11.29], [1.771, 9.111, 18.8], [8.257, 10.193, 13.784], [1.5, 9.963, 14.362], [7.408, 10.333, 18.318], [9.542, 7.8, 12.093], [4.698, 2.177, 12.381], [5.055, 4.889, 18.631], [7.273, 4.876, 9.793], [2.913, 9.918, 10.866]]}, "run_times": ["melt and quench of 2 cells with the learned potential PET-MAD, 64 runs (161 atoms): 1,983 to 5,101 s each on 4 vCPUs (AMD EPYC, Intel Xeon).", "r²SCAN relaxation, 127 runs (161 atoms): 94 to 748 s each on 16 vCPUs (AMD EPYC, Intel Xeon).", "HSE06 single point, 4 runs (161 atoms): 388 to 964 s each on 16 vCPUs (AMD EPYC, Intel Xeon)."]}